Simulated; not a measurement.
{"formula": "C11H20Cl2GeN2", "space_group": "Cc", "property": "relaxed structure and formation energy", "method": {"name": "r²SCAN+rVV10", "program": "dft", "known_error": "On molecular and organic crystals with hydrogen in our tests, none with a Hubbard U, it put 14 formation energies 0.1 eV per atom below their measured enthalpies, and made volumes 5% too small, on average. Its competing phases and elements may have used any of our builds. Put on one zero, their energies agreed within 0.13 meV per atom in nine of ten, but about one magnetic run in fifty ended in another state."}, "notes": ["The hull is built from a list of measured and predicted phases of these elements, in the same method. Most of those were relaxed by a learned potential and then loosely by DFT, which in a few left the potential's cell as it was.", "The formation energy leaves out zero-point energy, which matters with so much hydrogen.", "The cohesive energy is relative to free atoms, and not to free molecules.", "An organic compound can lie far above the hull and still keep, since its bonds change only over high barriers.", "The groups are judged by their atoms' distances, and leave out bonds to metals.", "A label such as N1 counts that element's sites, in the structure's order.", "The formation energy is relative to N₂ molecules, H₂ molecules, diamond Ge, graphite and Cl₂ molecules.", "Our list of phases has no other structure of this formula, so none was compared.", "In a crystal of molecules, the gap in r²SCAN+rVV10 was typically 35 to 45% narrower than by G₀W₀ in our tests."], "values": {"formation_energy_eV_per_atom": -0.209, "energy_above_hull_meV_per_atom": 133, "cohesive_energy_eV_per_atom": 4.31, "band_gap_eV": 3.78, "gap_is_direct": true, "least_direct_gap_eV": 3.78, "density_g_per_cm3": 1.54, "volume_Å3_per_atom": 9.68, "magnetic_order": "none", "covalent_groups_of_non_metals_per_formula_unit": {"C11H20N2": 1}, "dimensions_of_bonding": 0, "is_polar": true, "nearest_neighbours_Å": {"H–C": 1.09, "N–C": 1.35, "C–C": 1.37, "Ge–C": 2.09, "Ge–Cl": 2.31}, "neighbours": {"N1 and N2": "3 C at 1.35 to 1.48 Å", "H1, H2, H3, H4, H5, H6, H7, H8, H9, H10, H11, H12, H13, H14, H15, H16, H17, H18, H19 and H20": "1 C at 1.09 Å", "Ge": "1 C at 2.09 Å and 2 Cl at 2.31 and 2.32 Å [GeCCl₂ trigonal pyramid]", "C1 and C3": "2 C at 1.37 to 1.49 Å and 1 N at 1.38 to 1.39 Å", "C2": "2 N at 1.35 Å (106° apart) and 1 Ge at 2.09 Å", "C4, C5, C7, C8, C10 and C11": "3 H at 1.09 Å and 1 C at 1.48 to 1.52 Å", "C6 and C9": "1 H at 1.09 Å, 1 N at 1.48 Å and 2 C at 1.52 Å", "Cl1 and Cl2": "1 Ge at 2.31 to 2.32 Å"}, "lowest_mixture_of_other_formulas": [{"formula": "CH4", "space_group": "I-43m", "share_of_atoms": 0.417, "formation_energy_eV_per_atom": -0.258, "structure_is_from": "the Materials Project"}, {"formula": "NH4Cl", "space_group": "P-43m", "share_of_atoms": 0.333, "formation_energy_eV_per_atom": -0.706, "structure_is_from": "the Materials Project"}, {"formula": "C", "share_of_atoms": 0.222}, {"formula": "Ge", "share_of_atoms": 0.028}], "energy_above_that_mixture_meV_per_atom": 133}, "structure": {"cell": {"a": 13.919, "b": 9.238, "c": 11.288, "beta": 106.16}, "sites": [["N", "4a", 0.0001, 0.0071, 0.0018], ["N", "4a", 0.1411, 0.0328, 0.1411], ["H", "4a", 0.1303, 0.3963, 0.0916], ["H", "4a", 0.1621, 0.1149, 0.8579], ["H", "4a", 0.169, 0.0743, 0.3877], ["H", "4a", 0.1686, 0.3252, 0.2424], ["H", "4a", 0.2427, 0.2978, 0.1393], ["H", "4a", 0.2567, 0.4188, 0.863], ["H", "4a", 0.2776, 0.0361, 0.9362], ["H", "4a", 0.2747, 0.1087, 0.2482], ["H", "4a", 0.2687, 0.2183, 0.7222], ["H", "4a", 0.3065, 0.0994, 0.6195], ["H", "4a", 0.2986, 0.403, 0.3991], ["H", "4a", 0.3127, 0.4673, 0.018], ["H", "4a", 0.3733, 0.1042, 0.7772], ["H", "4a", 0.365, 0.4048, 0.7136], ["H", "4a", 0.389, 0.2138, 0.4866], ["H", "4a", 0.4258, 0.4278, 0.2523], ["H", "4a", 0.4256, 0.3226, 0.9302], ["H", "4a", 0.4214, 0.2492, 0.3487], ["H", "4a", 0.4964, 0.4095, 0.7715], ["H", "4a", 0.4923, 0.1266, 0.4566], ["Ge", "4a", 0.0868, 0.2875, 0.6277], ["C", "4a", 0.0195, 0.1547, 0.0123], ["C", "4a", 0.0739, 0.0677, 0.5818], ["C", "4a", 0.1092, 0.1704, 0.0998], ["C", "4a", 0.166, 0.304, 0.1464], ["C", "4a", 0.2085, 0.0182, 0.8632], ["C", "4a", 0.2335, -0.0074, 0.742], ["C", "4a", 0.2988, 0.1113, 0.7124], ["C", "4a", 0.3157, 0.4841, 0.9235], ["C", "4a", 0.4164, 0.4373, 0.9088], ["C", "4a", 0.4272, 0.4588, 0.7793], ["C", "4a", 0.4516, 0.2287, 0.447], ["Cl", "4a", 0.0819, 0.3577, 0.4295], ["Cl", "4a", 0.4194, 0.1734, 0.1128]], "relaxed_in": "r²SCAN+rVV10", "before_relaxation": {"source": "a measured one from the Crystallography Open Database", "space_group": "Cc", "cell": {"a": 14.011, "b": 9.39, "c": 11.564, "beta": 106.17}, "sites": [["N", "4a", 0, 0.0066, 0], ["N", "4a", 0.1395, 0.0277, 0.1379], ["H", "4a", 0.1304, 0.3798, 0.1085], ["H", "4a", 0.1664, 0.1255, 0.839], ["H", "4a", 0.1734, 0.0388, 0.3773], ["H", "4a", 0.1734, 0.3023, 0.2356], ["H", "4a", 0.2318, 0.2913, 0.1351], ["H", "4a", 0.2625, 0.4267, 0.8749], ["H", "4a", 0.2704, 0.0597, 0.9147], ["H", "4a", 0.2705, 0.0902, 0.251], ["H", "4a", 0.2705, 0.2053, 0.6994], ["H", "4a", 0.3024, 0.0879, 0.6169], ["H", "4a", 0.304, 0.4159, 0.4108], ["H", "4a", 0.3172, 0.4643, 0.0124], ["H", "4a", 0.3652, 0.1063, 0.7547], ["H", "4a", 0.3675, 0.4192, 0.7246], ["H", "4a", 0.3958, 0.2249, 0.4732], ["H", "4a", 0.4175, 0.4293, 0.2668], ["H", "4a", 0.4217, 0.3347, 0.9221], ["H", "4a", 0.4389, 0.2492, 0.3603], ["H", "4a", 0.4857, 0.4323, 0.775], ["H", "4a", 0.4925, 0.1398, 0.4642], ["Ge", "4a", 0.0863, 0.288, 0.6169], ["C", "4a", 0.021, 0.152, 0.0131], ["C", "4a", 0.0723, 0.0687, 0.5776], ["C", "4a", 0.1087, 0.1647, 0.0998], ["C", "4a", 0.166, 0.2958, 0.149], ["C", "4a", 0.2085, 0.0404, 0.852], ["C", "4a", 0.2323, 0.0012, 0.7356], ["C", "4a", 0.2984, 0.1098, 0.6983], ["C", "4a", 0.3159, 0.4826, 0.9285], ["C", "4a", 0.4151, 0.44, 0.9092], ["C", "4a", 0.4221, 0.468, 0.7827], ["C", "4a", 0.4565, 0.2303, 0.447], ["Cl", "4a", 0.0751, 0.3514, 0.4222], ["Cl", "4a", 0.4227, 0.1773, 0.1104]]}}, "measured": ["Measured at 150 K: a = 14.011 Å, b = 9.390 Å, c = 11.564 Å and β = 106.17° (Journal of the American Chemical Society, 2007; COD 4110283). The relaxed volume is 4.6% smaller. In the measured cell, the relaxed fractional coordinates put every atom but H within 0.23 Å of its measured place, and every H within 0.36 Å. A measured place of H is often rough, above all where it was found with X-rays, which hardly see H and put it too near the atom that it is bonded to."], "notes_on_the_results": {"notes": ["DFT reaches this structure both by itself and after a learned potential has taken the relaxation's first steps. No distortion of lower symmetry was looked for, except any that an order of spins or orbitals brings, so the crystal may be unstable against one.", "The strongest bonds, judged by their lengths, form separate GeC₁₁N₂H₂₀Cl₂ groups, and the shortest contact between those is H–H at 2.20 Å. Between atoms other than H it is C–Cl at 3.47 Å.", "No moments survive from a start with parallel spins.", "The band gap is direct, at Γ. The valence bands are as high at the zone-boundary point k = (1, 0, 0), to within 0.01 eV. Here k is in the reciprocal axes of the conventional cell."]}, "run_times": {"relaxation_and_ground_state": ["The learned potential PET-MAD, first guess at the structure, which DFT may not use (72 atoms): 28 s on 4 vCPUs (Intel Xeon).", "r²SCAN+rVV10 single point, 2 runs (72 atoms, 16 k-points, spin-polarised): 19 to 23 s each on 16 vCPUs (AMD EPYC).", "r²SCAN+rVV10 relaxation, 3 runs (72 atoms): from 29 s (16 k-points, 12 steps) to 48 s (15 k-points, 12 steps) on 16 vCPUs (AMD EPYC), summing to 1.9 min.", "r²SCAN+rVV10 single point with band energies, 2 runs (72 atoms, 18 k-points): 17 s (bands at 10 k-points) and 32 s (bands at 37 k-points) on 16 vCPUs (AMD EPYC).", "Together these used 57 vCPU-minutes."]}}